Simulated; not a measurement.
{"formula": "C4H6N11NaO2", "space_group": "C2/c", "property": "effective masses", "method": {"name": "r²SCAN+rVV10 without spin–orbit coupling or phonons, as the bare bands' conductivity masses, averaged over each edge's carriers at 300 K", "program": "The DFT code and BoltzTraP2 26.3.1"}, "notes": ["A carrier's mass is the harmonic mean over directions.", "The distance to the next band is the least at one k-point, among the states within 0.1 eV of the edge.", "Coordinates of k are in the reciprocal axes of the conventional cell.", "The remaining notes are on the crystal's structure and ground state.", "The gap in r²SCAN+rVV10 is typically 20 to 30% too narrow, by our tests."], "caution": "Some of these results are doubtful; see the notes after them.", "structure": {"cell": {"a": 16.09, "b": 9.096, "c": 6.927, "beta": 106.01}, "sites": [["Na", "4e", 0, 0.0707, 0.25], ["C", "8f", 0.0578, 0.4394, 0.3556], ["C", "8f", 0.1983, 0.4683, 0.6122], ["O", "8f", 0.0748, 0.1132, 0.9842], ["N", "4e", 0, 0.3441, 0.25], ["N", "8f", 0.039, 0.419, 0.8219], ["N", "8f", 0.132, 0.3906, 0.4981], ["N", "8f", 0.1421, 0.2483, 0.5548], ["N", "8f", 0.2125, 0.2429, 0.6984], ["N", "8f", 0.2492, 0.3775, 0.739], ["H", "8f", 0.0666, 0.2147, 0.9364], ["H", "8f", 0.1354, 0.1073, 0.0611], ["H", "8f", 0.208, 0.4152, 0.1028]], "relaxed_in": "r²SCAN+rVV10", "starting_structure": "a measured one from the Crystallography Open Database"}, "values": {"electron_mass_mₑ": 3.2, "electron_masses_by_direction_mₑ": {"at 29° from [101]": 1.5, "along b": 4.2, "at 15° from [10−1]": 19}, "electron_density_of_states_mass_mₑ": 6.1, "effective_density_of_conduction_states_at_300_K_per_cm3": 3.8e+20, "conduction_bottom_at": "near k = (0.36, 0, 0.26)", "distance_to_the_next_conduction_band_eV": 0.0, "hole_mass_mₑ": 3.2, "hole_masses_by_direction_mₑ": {"along c": 2.3, "normal to the bc plane": 2.7, "along b": 8.1}, "hole_density_of_states_mass_mₑ": 3.1, "effective_density_of_valence_states_at_300_K_per_cm3": 1.4e+20, "valence_top_at": "zone-boundary point k = (1, 0, 0)", "distance_to_the_next_valence_band_eV": 0.69}, "ground_state": {"method": "r²SCAN+rVV10", "program": "dft", "energy_above_hull_meV_per_atom": 284, "magnetic_order": "none"}, "notes_on_the_results": {"notes": ["The remaining notes are on the crystal's structure and ground state.", "Its volume ends 5% smaller than in the measured structure from which it began. The calculation leaves out thermal and zero-point expansion."], "on_the_method": {"known_error": "We have no test on bands as narrow as its electrons' and holes', whose masses depend strongly on the functional, and whose real carriers often hop as small polarons."}}, "run_times": {"this_property": ["r²SCAN+rVV10 single point with band energies, 6 runs (48 atoms, 24 k-points): from 8 s (bands at 1 k-point) to 54 s (bands at 263 k-points) on 16 vCPUs (AMD EPYC), summing to 3.6 min.", "BoltzTraP2, band interpolation and Boltzmann transport (48 atoms, 6 bands, 482 irreducible k-points): 4 s on 4 vCPUs (Intel Xeon).", "Together these used 58 vCPU-minutes."]}}